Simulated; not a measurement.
{"formula": "CdZn3Se4", "space_group": "P-43m", "property": "lattice thermal conductivity", "of": {"temperature_K": 300}, "method": {"name": "the phonons' Boltzmann equation with three-phonon, four-phonon and isotope scattering, and wave-like tunnelling between branches, on forces from r²SCAN", "program": "The DFT code, phono3py 4.13 and FourPhonon 1.3, with our own scripts for the force constants", "known_error": "In our test of r²SCAN near 300 K on 44 crystals that are bonded in three dimensions, it lay typically 13% above single crystals' measured values and 50% above polycrystals', and one in ten was off by a factor of 2."}, "notes": ["Cd and Zn are ordered here on sites with like surroundings, over which a real sample may mix them at random. The conductivity is the ordered model's. Scattering by disorder is left out, so the disordered alloy's may be several times lower, above all where it mixes unlike masses.", "The conductivity is a mean over directions, for the perfect lattice as it is at 0 K, whether or not that survives to this temperature.", "The force constants were fitted to the forces in 78 randomly displaced supercells, with Born charges found by perturbation theory with r²SCAN.", "The strongest bonds set the cubic forces' share, which says little of a loosely held atom.", "The carriers' medians are weighted by the heat that each mode carries, and that of the free path needn't be the product of the other two. These medians follow whichever modes still carry the heat, so more scattering can raise them.", "Branches are counted from the lowest at each wavevector.", "The phonons' mesh has 1,331 wavevectors, and a listed mode's share of the heat is that of all its equivalent wavevectors together. The modes nearest Γ also stand for the longer waves that the mesh misses, so their shares, and those of the lowest frequencies, depend on the mesh. The four-phonon rates are sampled at random, so the lifetime and share of a mode that is scattered mostly that way can be far off.", "Tunnelling between branches is in the conductivity, and is left out of the shares of the heat and of the medians. Tunnelling isn't calculated again for any figure in grains, with one isotope or without four-phonon scattering.", "The grains' walls are taken to scatter every phonon.", "Wavevectors q are in the reciprocal axes of the conventional cell.", "The remaining notes are on the crystal's structure and ground state.", "The gap in r²SCAN is typically 20 to 30% too narrow, by our tests."], "caution": "The crystal's structure or ground state is in some doubt; see the notes after the results.", "structure": {"cell": {"a": 5.783}, "sites": [["Cd", "1a", 0, 0, 0], ["Zn", "3c", 0, 0.5, 0.5], ["Se", "4e", 0.2615, 0.2615, 0.2615]], "relaxed_in": "r²SCAN", "starting_structure": "a calculated one from the Materials Project"}, "values": {"conductivity_W_per_m_K": 8.4, "isotopically_pure_conductivity_W_per_m_K": 8.6, "conductivity_in_100_nm_grains_W_per_m_K": 4.1, "lattice_thermal_diffusivity_mm2_per_s": 5.1, "isochoric_heat_capacity_MJ_per_m3_K": 1.63, "heat_carriers": {"median_free_path_nm": 120, "median_speed_km_per_s": 2.2, "median_lifetime_ps": 55, "percent_of_heat_capacity_that_carries_half_the_heat": 0.98}, "frequency_below_which_heat_is_carried_cm-1": {"50%": 35, "90%": 95}, "percent_of_heat_by_frequency_cm-1": {"0 to 20": 15, "20 to 40": 38, "40 to 60": 20, "60 to 80": 11, "80 to 100": 6, "100 to 120": 4, "120 to 140": 1, "over 140": 4}, "percent_of_heat_by_branch": {"1": 29, "2": 21, "3": 23, "4": 1, "5": 2, "6": 4, "7 to 24": 21}, "modes_that_carry_the_most_heat": [{"branch": 3, "at": "q = (1/11, 1/11, 0)", "equivalent_wavevectors": 12, "frequency_cm-1": 31, "speed_km_per_s": 4.1, "lifetime_ps": 120, "percent_of_heat": 7.7}, {"branch": 3, "at": "q = (1/11, 0, 0)", "equivalent_wavevectors": 6, "frequency_cm-1": 20, "speed_km_per_s": 3.9, "lifetime_ps": 200, "percent_of_heat": 6.5}, {"branch": 2, "at": "q = (1/11, 0, 0)", "equivalent_wavevectors": 6, "frequency_cm-1": 13, "speed_km_per_s": 2.4, "lifetime_ps": 330, "percent_of_heat": 4.1}, {"branch": 1, "at": "q = (1/11, 0, 0)", "equivalent_wavevectors": 6, "frequency_cm-1": 13, "speed_km_per_s": 2.4, "lifetime_ps": 330, "percent_of_heat": 4.1}, {"branch": 1, "at": "q = (2/11, 1/11, 0)", "equivalent_wavevectors": 24, "frequency_cm-1": 22, "speed_km_per_s": 2.3, "lifetime_ps": 110, "percent_of_heat": 3.2}, {"branch": 1, "at": "q = (1/11, 1/11, 0)", "equivalent_wavevectors": 12, "frequency_cm-1": 12, "speed_km_per_s": 1.6, "lifetime_ps": 300, "percent_of_heat": 3.0}, {"branch": 3, "at": "q = (2/11, 1/11, 0)", "equivalent_wavevectors": 24, "frequency_cm-1": 47, "speed_km_per_s": 3.6, "lifetime_ps": 34, "percent_of_heat": 2.6}, {"branch": 1, "at": "q = (2/11, 1/11, 1/11)", "equivalent_wavevectors": 24, "frequency_cm-1": 25, "speed_km_per_s": 2.0, "lifetime_ps": 92, "percent_of_heat": 2.1}], "heat_capacity_weighted_anharmonic_linewidth_percent_of_frequency": 1.3, "cubic_forces_at_classical_thermal_displacements_percent_of_harmonic": 21, "four_phonon_percent_of_heat_carrying_phonons_scattering": 15, "tunnelling_percent_of_conductivity": 2}, "ground_state": {"method": "r²SCAN", "program": "dft", "energy_above_hull_meV_per_atom": 14, "magnetic_order": "none"}, "notes_on_the_results": {"notes": ["The conductivity would be 19% higher without four-phonon scattering, and 1% lower in the relaxation-time approximation.", "Our own correction for the longest sound waves, which phono3py's mesh samples poorly, gives 12% of the conductivity.", "A separate calculation of its harmonic spectrum, by frozen waves, found no imaginary mode at its own wavevectors.", "The remaining notes are on the crystal's structure and ground state.", "Learned potentials relaxed some other structures of this formula and put them higher, and DFT didn't calculate them, so one may still be lower."]}, "run_times": {"this_property": ["Drawing of randomly displaced supercells: 1 s on 4 vCPUs (AMD EPYC).", "r²SCAN single point, 36 runs: from 10 s (32 atoms, 12 k-points) to 18 s (40 atoms, 2×2×2 k-mesh) on 16 vCPUs (AMD EPYC), summing to 8.2 min.", "r²SCAN single point, 46 runs: from 15 s (24 atoms, 12 k-points) to 34 s (40 atoms, 6 k-points) on 4 vCPUs (AMD EPYC), summing to 18 min.", "r²SCAN DFPT permittivity and Born charges with their ground state (8 atoms, 5×5×5 k-mesh, 7×7×7 k-mesh for the density and further k-points of its own for the field's response): 71 s on 4 vCPUs (AMD EPYC).", "phono3py and FourPhonon, phonon Boltzmann transport with three-phonon scattering and randomly sampled four-phonon processes, after a fit of force constants to given forces (8 atoms, 1,331 three-phonon q-points): 57 s on 16 vCPUs (Intel Xeon).", "Together these used 3.7 vCPU-hours."]}}